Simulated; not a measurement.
{"formula": "BaYb2CoO5", "space_group": "Pnma", "property": "magnetic ordering temperature, exchange couplings and magnons", "method": {"name": "r²SCAN linear response, with a classical Monte Carlo", "program": "The DFT code and UppASD 6.0.2", "known_error": "On insulators it came within a fifth of the measured ordering temperature for 10 of 16 in our first test, but within a quarter for only 3 of 11 in a second, where it gave 0.5 to 5 times the measured one."}, "notes": ["These values belong to the calculated collinear order, which may well not be the real one, and another order would have others.", "The spins are turned slightly, with all the electrons free to relax, and the energy is mapped on E = −Σ J e·e over pairs of unit vectors, so a positive J favours parallel spins.", "The response is on a k-mesh of 108 points, with 372 empty bands and a smearing of 0.1 eV.", "The response leaves out the U with which the crystal was relaxed.", "The Curie–Weiss temperature is much rougher than an ordering temperature, and can have the wrong sign where couplings compete.", "An element's sites are numbered as they come in the structure.", "The remaining notes are on the crystal's structure and ground state.", "r²SCAN binds trivalent Yb too weakly, by about 0.6 eV for each Yb atom beyond its usual error, and divalent YbCl₂ by 0.4, in our tests against measurement. It also puts Yb's filled 4f levels too high, which narrows the gap of a compound of divalent Yb or closes it.", "Beside the open 4f shell of trivalent Ce, Eu or Yb, the gap in r²SCAN+U usually opens at the 4f levels, and was 4 to 8 times too narrow in our tests on five oxides.", "r²SCAN+U can choose the wrong magnetic order, or give one to a crystal that really has none."], "caution": "The crystal's structure or ground state is in some doubt; see the notes after the results.", "structure": {"cell": {"a": 12.169, "b": 5.638, "c": 7.015}, "sites": [["Ba", "4c", 0.0996, 0.25, 0.0711], ["Yb", "4c", 0.2104, 0.25, 0.6186], ["Yb", "4c", 0.4266, 0.25, 0.8963], ["Co", "4c", 0.3456, 0.25, 0.2982], ["O", "4c", 0.3971, 0.25, 0.5758], ["O", "8d", 0.0662, 0.5015, 0.666], ["O", "8d", 0.2257, 0.5009, 0.3627]], "relaxed_in": "r²SCAN+U (U = 2.3 eV on Co)", "starting_structure": "a measured one from the Crystallography Open Database"}, "values": {"curie_temperature_K": null}, "ground_state": {"method": "r²SCAN+U", "program": "dft", "energy_above_hull_meV_per_atom": 0, "magnetic_order": "ferrimagnetic", "kind_of_order_is_decided_in_this_method": false}, "notes_on_the_results": {"notes": ["Because of the f moments of Yb, none of the figures below is given as a value.", "In this calculation it is a metal, although the ground state has a gap, so what follows are a metal's couplings and may be far from the insulator's. Its spins are Co 2.99 μB, with what they induce around them. The moments on Yb1 (0.86 μB) and Yb2 (0.82 μB) count as induced, and not as spins. Its k-mesh is coarser than usual, since the response on the usual one is too large for what a run is given here, so the couplings are less well converged. Spin–orbit coupling is left out, and the functional describes the f moments of Yb badly, so what follows may be far from the truth.", "The chief couplings in meV, each with the first atom's number of such neighbours: Co–Co +0.57 (4 at 5.07 Å), +5.28 (2 at 5.64 Å), +3.13 (2 at 6.12 Å), −0.79 (2 at 6.29 Å), +0.27 (2 at 7.02 Å), +1.99 (4 at 8.32 Å).", "All of one atom's couplings add up to: Co +25.5 meV. The model fades them out between 7 and 14 Å, and each sum is of the faded ones, though the chief couplings are given whole.", "In the model this order is stable against every small turn, so no spiral, canting or other order lies lower.", "In a classical Monte Carlo (UppASD) it orders at 67 K, against 99 K in mean field. The Curie–Weiss temperature is +99 K.", "Magnons, by UppASD's linear spin-wave theory without anisotropy: their band is 25 meV wide, and the stiffness D of ħω = Dq² is 65 meV Å², the geometric mean of three principal values that run from 15 to 200. That is an exchange stiffness A of 0.65 pJ/m. The higher magnons would be broadened by the electrons' spin flips.", "The remaining notes are on the crystal's structure and ground state.", "Learned potentials relaxed some other structures of this formula and put them higher, and DFT didn't calculate them, so one may still be lower.", "The magnetic order is undecided, since the lowest states are too close to rank with confidence.", "The ground state's band edges weren't searched for again with spin–orbit coupling, so its gap with that may be too wide."]}, "run_times": {"this_property": ["r²SCAN single point (36 atoms, 36 k-points, spin-polarised, light settings): 2.8 min on 16 vCPUs (Intel Xeon).", "r²SCAN single point with exchange couplings, out of memory (36 atoms, 216 k-points, spin-polarised): 10 s on 16 vCPUs (Intel Xeon).", "r²SCAN single point with exchange couplings (36 atoms, 108 k-points, spin-polarised): 2.4 h on 32 vCPUs (Intel Xeon).", "UppASD, classical Heisenberg Monte Carlo temperature scan with the model's ground state and spin waves (4 spins and 180 couplings per cell, supercells of some thousands of spins): 18 s on 16 vCPUs (Intel Xeon).", "Together these used 78 vCPU-hours."]}}